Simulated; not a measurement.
{"material": "amorphous Zn₇₄Mg₁₅Ge₁₁ oxide", "nominal_atomic_percent": {"Ge": 5.21, "Mg": 7.11, "O": 52.61, "Zn": 35.07}, "how_its_cells_were_made": "The learned potential PET-MAD-S 1.6 cooled 6 melts of about 99 atoms (starting temperature 2400 to 2600 K) at 52 to 56 K/ps, with its pressure corrected to DFT's, to 45% of their starting temperature, and then to 300 K in a few ps. VASP, in r²SCAN+rVV10 without spin, then relaxed each glass's atoms and volume at 0 K. Springs kept the hot anions from pairing. So fast a quench leaves more disorder than a real glass has, and the composition may really crystallise or unmix.", "cell": "Number 2 of 6. One cell's values scatter about the glass's.", "atoms_in_the_cell": {"Ge": 5, "Mg": 7, "O": 51, "Zn": 34}, "structure": {"method": "A learned potential's quench, last relaxed in r²SCAN+rVV10 by our DFT code.", "cubic_cell_side_angstrom": 10.666, "positions_angstrom": {"Ge": [[5.77, 0.52, 1.66], [4.85, 9.81, 7.3], [4.32, 3.07, 0.8], [2.24, 6.41, 6.71], [8.15, 4.82, 5.84]], "Mg": [[1.57, 7.54, 3.44], [0.66, 1.35, 5.13], [3.83, 1.96, 5.38], [4.79, 2.31, 8.2], [1.83, 9.37, 5.98], [2.06, 0.76, 7.9], [1.36, 5.03, 1.79]], "O": [[0.55, 0.04, 6.61], [8.83, 3.93, 1.9], [8.94, 8.0, 6.73], [0.73, 3.69, 3.1], [1.76, 5.22, 7.89], [2.6, 10.4, 9.43], [2.48, 1.14, 4.14], [5.72, 0.5, 8.0], [6.45, 10.46, 0.2], [7.51, 4.77, 10.32], [0.47, 4.57, 0.05], [2.67, 3.53, 1.07], [2.8, 6.17, 2.52], [5.68, 1.32, 5.13], [7.66, 8.88, 3.91], [1.1, 1.32, 1.21], [7.9, 6.89, 1.9], [5.68, 8.97, 5.97], [5.26, 9.98, 2.84], [3.91, 6.27, 6.33], [0.86, 2.12, 8.82], [9.35, 5.59, 4.74], [1.24, 6.29, 5.23], [3.15, 2.34, 7.19], [3.36, 10.4, 6.65], [7.83, 3.3, 5.03], [5.12, 2.94, 9.97], [8.16, 0.2, 5.94], [8.03, 2.14, 8.41], [4.61, 8.56, 8.51], [4.17, 1.32, 1.36], [1.74, 7.95, 7.36], [5.38, 6.79, 3.73], [9.88, 9.21, 1.13], [0.35, 3.04, 5.95], [7.43, 7.82, 9.5], [8.74, 4.97, 7.51], [9.07, 10.37, 8.98], [2.81, 8.61, 4.52], [5.34, 7.62, 0.8], [10.54, 8.71, 4.16], [4.51, 3.76, 4.53], [6.81, 5.94, 5.88], [0.13, 6.62, 2.26], [2.03, 9.35, 1.94], [6.0, 3.5, 7.24], [2.16, 7.29, 10.41], [6.81, 1.81, 2.25], [10.13, 0.92, 3.56], [5.31, 4.11, 1.82], [9.97, 6.91, 9.8]], "Zn": [[7.29, 3.95, 8.59], [1.01, 5.97, 9.45], [10.16, 7.29, 5.45], [1.09, 2.75, 10.59], [3.55, 7.19, 1.12], [7.27, 7.79, 5.59], [4.4, 7.69, 5.03], [9.7, 2.62, 2.89], [9.19, 8.18, 2.66], [2.68, 8.56, 9.01], [2.47, 0.03, 0.56], [9.09, 5.61, 2.78], [1.51, 3.38, 7.41], [8.65, 6.81, 8.27], [6.17, 2.81, 3.94], [8.98, 8.82, 10.14], [4.36, 5.24, 3.26], [9.43, 9.9, 7.12], [7.08, 3.58, 1.21], [9.8, 1.56, 8.57], [5.78, 8.81, 9.99], [2.03, 2.29, 2.67], [9.18, 10.16, 4.48], [6.28, 7.98, 2.6], [6.45, 10.33, 4.67], [7.27, 0.54, 9.22], [3.25, 10.11, 3.38], [5.16, 4.8, 6.1], [0.28, 10.48, 2.14], [0.58, 7.85, 0.74], [0.49, 4.51, 4.82], [7.2, 1.87, 6.46], [6.89, 6.51, 0.25], [9.35, 5.13, 0.07]]}}, "density": {"method": "The volume that VASP's r²SCAN+rVV10 gave after the learned potential's quench.", "known_error": "It was 4% from the measured density (root mean square) in 45 oxide glasses and dense films.", "g_per_cm3": 4.89}, "thermal_conductivity": {"method": "Calculated by the harmonic theory of Allen and Feldman, in r²SCAN+rVV10 without spin, by our plane-wave PAW DFT code. That relaxed the cell's atoms again at its volume, to 0.003 eV/Å, and found its force constants by perturbation theory, at 500 eV and Γ. They were interpolated to 4×4×4 wavevectors, with the long-ranged forces of the Born charges. A mode's diffusivity sums its couplings to the others by the heat flux, and we gave that sum's delta function a Gaussian's standard deviation of 1.1 meV, which is four spacings of the lower half of the modes. The modes have Bose–Einstein statistics, and the structure is frozen at every temperature. Anharmonicity, the long free paths of sound waves, any electrons' heat and a film's interfaces are left out.", "known_error": "It usually reads low, and it failed its check on films. For about 55 bulk oxide glasses at room temperature, it gave a median 0.8 of the measured value, and 0.65 to 1.1 for eight in ten. About a quarter of those were measured as diffusivities, which we multiplied by our own heat capacities. For 19 oxide and nitride films the median was 0.8 too, but that range was 0.5 to 1.6, and it predicted the changes between one laboratory's films no better than assuming none. In–Zn and In–Ga–Zn oxides read 0.45 to 0.75, and no oxide of Hf or Zr could be checked. Other temperatures are nearly unchecked, and the cold values can be much lower still, as Si₃N₄'s was at 100 K.", "cautions": ["Some of these results are doubtful; see the notes after them."], "at_300_k_w_per_m_k": 0.764, "along_x_y_and_z_at_300_k_w_per_m_k": [0.74, 0.816, 0.735], "by_temperature_w_per_m_k": {"100 K": 0.454, "150 K": 0.584, "200 K": 0.669, "250 K": 0.726, "300 K": 0.764, "400 K": 0.81, "500 K": 0.834, "600 K": 0.849}, "notes_on_the_results": {"cautions": ["In this cell, the Bragg reflections are near or over our limit for a glass, so there may be some crystalline order."]}}, "dielectric_response": {"method": "Perturbation theory in r²SCAN+rVV10 by our DFT code, on a shifted 2×2×2 mesh, with the ions' part from the harmonic modes at Γ. One soft mode can dominate that part in a cell.", "known_error": "These weren't themselves checked against measurements. In 356 oxide cells both constants were a median 2% above those of a method in VASP, whose static constant erred by about 25% against measured oxides. That one was 1.6 to 1.8 times too high for five of nine films with much La or Zr, and only 0.4 to 0.6 of the four highest measured constants, those of Nb₂O₅, SrTa₂O₆, LaLuO₃ and a bismuth borate.", "electronic_dielectric_constant": 3.69, "static_dielectric_constant": 12.0, "mean_born_charges_e": {"Ge": 3.19, "Mg": 2.02, "O": -1.95, "Zn": 2.04}}, "run_times": ["r²SCAN+rVV10 relaxation, perturbation theory with a field and Allen–Feldman sums in our DFT code (97 atoms): 530 s on 16 vCPUs (AMD EPYC)."]}